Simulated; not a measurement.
{"formula": "TaFe2", "space_group": "P6_3/mmc", "property": "shifts of the vibrations at Γ with pressure", "method": {"name": "harmonic modes at Γ, from force constants by displacements in r²SCAN, in cells with 2% less and more volume, with the shape and atoms relaxed, in the same magnetic order", "program": "The DFT code, with our own scripts for the modes and their slopes", "known_error": "In our only test on a metal, Sb, the slope was nearly twice the measured one, while in 14 insulators without moments, half of 62 measured slopes, all under 10 cm⁻¹ per GPa, were met within 0.4."}, "notes": ["A Grüneisen parameter is −d ln ν/d ln V, and a slope is that times the frequency over the bulk modulus, both at zero pressure and 0 K.", "In our tests, two codes' Grüneisen parameters differed by up to 0.15 for lines above 170 cm⁻¹, and mostly by up to 0.4 for those from 90 to 150, and none under 90 was compared. For a line near 90 cm⁻¹ that pressure softens fast, they were −5.9 and −4.4.", "In our tests on 20 non-magnetic metals in r²SCAN, 1.5 times the k-points along each axis changed the highest line's Grüneisen parameter by 3% or less in 18, and by 10 and 14% in the other two.", "The k-points can move a metal's low modes far: in our tests a denser mesh raised one by half in one metal, and made a large imaginary one real in another.", "The values leave out spin–orbit coupling.", "The remaining notes are on the crystal's structure and ground state.", "r²SCAN can give a metal moments that are too large, or that the real one lacks, and can choose the wrong order."], "caution": "Some of these results are doubtful; see the notes after them.", "values": {"highest_mode_slope_cm-1_per_GPa": 3.0, "highest_mode_gruneisen_parameter": 1.48, "least_gruneisen_parameter_of_modes_from_50_cm-1": 0.4, "modes": [{"frequency_cm-1": 78, "symmetry": "E2u", "allowed_in": "neither Raman nor infrared", "gruneisen_parameter": 0.4, "slope_cm-1_per_GPa": 0.2, "kinetic_energy_and_motion": "Ta 95%"}, {"frequency_cm-1": 100, "symmetry": "B1g", "allowed_in": "neither Raman nor infrared", "gruneisen_parameter": 1.1, "slope_cm-1_per_GPa": 0.6, "kinetic_energy_and_motion": "Ta 99%"}, {"frequency_cm-1": 125, "symmetry": "B2u", "allowed_in": "neither Raman nor infrared", "gruneisen_parameter": 2.4, "slope_cm-1_per_GPa": 1.5, "kinetic_energy_and_motion": "Ta 100%"}, {"frequency_cm-1": 128, "symmetry": "A1g", "allowed_in": "Raman", "gruneisen_parameter": 1.6, "slope_cm-1_per_GPa": 1.0, "kinetic_energy_and_motion": "Ta 100%"}, {"frequency_cm-1": 128, "symmetry": "E2g", "allowed_in": "Raman", "gruneisen_parameter": 1.2, "slope_cm-1_per_GPa": 0.8, "kinetic_energy_and_motion": "Ta 66%, Fe 34%"}, {"frequency_cm-1": 139, "symmetry": "E1g", "allowed_in": "Raman", "gruneisen_parameter": 1.3, "slope_cm-1_per_GPa": 0.9, "kinetic_energy_and_motion": "Ta 100%"}, {"frequency_cm-1": 144, "symmetry": "E1u", "allowed_in": "infrared", "gruneisen_parameter": 1.7, "slope_cm-1_per_GPa": 1.3, "kinetic_energy_and_motion": "Fe 63%, Ta 37%"}, {"frequency_cm-1": 149, "symmetry": "A2u", "allowed_in": "infrared", "gruneisen_parameter": 1.6, "slope_cm-1_per_GPa": 1.3, "kinetic_energy_and_motion": "Fe 62%, Ta 38%"}, {"frequency_cm-1": 165, "symmetry": "E2g", "allowed_in": "Raman", "gruneisen_parameter": 1.4, "slope_cm-1_per_GPa": 1.2, "kinetic_energy_and_motion": "Fe 66%, Ta 34%"}, {"frequency_cm-1": 182, "symmetry": "B1u", "allowed_in": "neither Raman nor infrared", "gruneisen_parameter": 0.84, "slope_cm-1_per_GPa": 0.8, "kinetic_energy_and_motion": "Fe 100%"}, {"frequency_cm-1": 187, "symmetry": "A2g", "allowed_in": "neither Raman nor infrared", "gruneisen_parameter": 0.73, "slope_cm-1_per_GPa": 0.7, "kinetic_energy_and_motion": "Fe 100%"}, {"frequency_cm-1": 191, "symmetry": "E2u", "allowed_in": "neither Raman nor infrared", "gruneisen_parameter": 0.76, "slope_cm-1_per_GPa": 0.8, "kinetic_energy_and_motion": "Fe 96%"}, {"frequency_cm-1": 222, "symmetry": "E1g", "allowed_in": "Raman", "gruneisen_parameter": 1.1, "slope_cm-1_per_GPa": 1.3, "kinetic_energy_and_motion": "Fe 100%"}, {"frequency_cm-1": 234, "symmetry": "E1u", "allowed_in": "infrared", "gruneisen_parameter": 1.32, "slope_cm-1_per_GPa": 1.6, "kinetic_energy_and_motion": "Fe 100%"}, {"frequency_cm-1": 236, "symmetry": "B1g", "allowed_in": "neither Raman nor infrared", "gruneisen_parameter": 1.44, "slope_cm-1_per_GPa": 1.8, "kinetic_energy_and_motion": "Fe 99%"}, {"frequency_cm-1": 249, "symmetry": "B2u", "allowed_in": "neither Raman nor infrared", "gruneisen_parameter": 0.43, "slope_cm-1_per_GPa": 0.6, "kinetic_energy_and_motion": "Fe 100%"}, {"frequency_cm-1": 289, "symmetry": "E2u", "allowed_in": "neither Raman nor infrared", "gruneisen_parameter": 1.63, "slope_cm-1_per_GPa": 2.4, "kinetic_energy_and_motion": "Fe 99%"}, {"frequency_cm-1": 294, "symmetry": "E2g", "allowed_in": "Raman", "gruneisen_parameter": 1.34, "slope_cm-1_per_GPa": 2.0, "kinetic_energy_and_motion": "Fe 99%"}, {"frequency_cm-1": 302, "symmetry": "E1u", "allowed_in": "infrared", "gruneisen_parameter": 1.4, "slope_cm-1_per_GPa": 2.2, "kinetic_energy_and_motion": "Fe 99%"}, {"frequency_cm-1": 337, "symmetry": "A2u", "allowed_in": "infrared", "gruneisen_parameter": 1.52, "slope_cm-1_per_GPa": 2.6, "kinetic_energy_and_motion": "Fe 100%"}, {"frequency_cm-1": 377, "symmetry": "A1g", "allowed_in": "Raman", "gruneisen_parameter": 1.35, "slope_cm-1_per_GPa": 2.6, "kinetic_energy_and_motion": "Fe 100%"}, {"frequency_cm-1": 394, "symmetry": "B2u", "allowed_in": "neither Raman nor infrared", "gruneisen_parameter": 1.48, "slope_cm-1_per_GPa": 3.0, "kinetic_energy_and_motion": "Fe 100%"}], "bulk_modulus_GPa": 194, "percent_change_of_axes_for_1_percent_of_volume": {"a": 0.33, "c": 0.33}}, "structure": {"cell": {"a": 4.863, "c": 7.907}, "sites": [["Ta", "4f", "1/3", "2/3", 0.0578], ["Fe", "2a", 0, 0, 0], ["Fe", "6h", 0.8307, 0.6614, 0.25]], "relaxed_in": "r²SCAN", "starting_structure": "a calculated one from the Materials Project"}, "ground_state": {"method": "r²SCAN", "program": "dft", "energy_above_hull_meV_per_atom": 0, "magnetic_order": "ferromagnetic"}, "notes_on_the_results": {"notes": ["If it's really a metal, free electrons largely hide the infrared lines.", "A separate calculation of its harmonic spectrum, by frozen waves, found no imaginary mode at its own wavevectors."]}, "run_times": {"this_property": ["r²SCAN relaxation in a fixed cell, 5 runs (12 atoms, 700 k-points, spin-polarised): from 15 s (2 steps) to 25 s (3 steps) on 16 vCPUs (AMD EPYC), summing to 1.7 min.", "r²SCAN finite-difference Γ-point phonons with their ground state, 3 runs (12 atoms, 700 k-points, spin-polarised): 7.9 to 9.3 min each on 16 vCPUs (AMD EPYC), summing to 26 min.", "Together these used 7.3 vCPU-hours."]}}